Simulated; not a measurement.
{"property": "migration barrier of a dopant or an impurity", "host": "Cu2O", "host_structure": "cuprite", "guest": "B", "defect": "interstitial B", "charge": -1, "unpaired_electrons": 0, "choice_of_charge": "A rough first look in r²SCAN tried the charges +3, +1 and −1, and set aside +3, for which it had no lowest form that held its carriers. This one was taken as the lowest of the rest over part of the gap. It needn't be the stable one at a given Fermi level.", "definition": "The highest point of the lowest path that was found on which the guest can travel without end in at least one direction, counted from the defect's lowest form (a form is a relaxed local minimum), at a fixed charge and spin. As for diffusion in equilibrium, the path needn't pass through that form, though a guest that starts there has to get out of it first. The guest may take a host atom's site while that atom stays beside it (within 3.3 Å for the lowest form, unless the path has a lower one, and about 4.7 Å on the way, or 0.3 Å more in the larger cell). It leaves out the energy to form the defect, and any trapping at others.", "method": "Plane-wave PAW DFT in our DFT code, on the host's r²SCAN lattice, with the supercell fixed and all atoms free. Forms were relaxed from many starts and joined by climbing-image elastic bands, in r²SCAN at 420 eV, in 96 sites with one mean-value k-point. The search then went on from its low forms and hops in 192 sites with one mean-value k-point. In all it took 244 relaxations and 272 bands in r²SCAN. r²SCAN's barrier is from single points on the deciding structures, at 520 eV with 2×2×2 k-points. HSE06's adds to each of those the change from r²SCAN to HSE06 in the 96-site cell, where both relaxed the forms and the bands. HSE06 had no search of its own. The barrier has no spin polarisation. Single points at 420 eV, with the searches' k-points, then tested the lowest form and the highest saddle against r²SCAN's triplet and, if that lay under 2.5 eV above, against a start with opposite spins. Warnings about magnetism can come from those. A charged cell has a uniform background, and no correction, which would nearly cancel in a barrier. There is no zero-point, thermal, spin–orbit or added dispersion term.", "known_errors": "Against measured barriers of interstitials, r²SCAN missed 13 in covalent semiconductors, mostly silicon, by 0.11 eV on average (at worst 0.75 too low); 5 of H, Li and He in TiO₂, SnO₂ and In₂O₃ by 0.42 eV on average (at worst 1.15 too low); and 10 loosely measured ones, most in nitrides, by 0.43 eV on average (at worst 1.15 too low). HSE06 did about as well. None was of a halogen or in HfO₂, ZrO₂ or Al₂O₃, and a measured barrier can include trapping or be along a harder direction. The search can miss a lower form or path. A second one, with other random starts and twice the effort, moved 3 of 97 barriers by over 0.1 eV. VASP, on the same structures, came within 0.02 eV of 18 r²SCAN barriers of closed-shell defects in hosts with a gap, on average, and 0.11 at worst.", "doubts": ["Some of these results are doubtful; see the notes after them."], "migration_barrier_eV": {"r2SCAN": 2.01, "HSE06": null}, "r2SCAN_barrier_is_for_travel": "in all three dimensions", "why_null": {"HSE06": "The lowest form slid away in the smaller cell, where HSE06's change is taken."}, "directions": {"about": "These are r²SCAN's as relaxed, and those by extent count from form A. Directions and planes are in the conventional cell, and stand for their equivalents, which together may span more dimensions than one path does. All but the lowest had a lighter search, and so are upper bounds.", "r2SCAN_barriers_by_extent_of_travel_eV": {"in all three dimensions": 2.02}}, "path": {"about": "Structures and energies here are r²SCAN's as relaxed, before the final single points, and energies count from form A. A letter stands for all of a form's copies by symmetry, and a hop may be taken either way. Up to five of the lowest forms are listed, with those on the path. Other atoms than those named may lie well off their sites.", "forms": {"A": {"r2SCAN_energy_eV": 0.0, "is": "B 0.5 Å from a site of O, with a displaced O atom 1.4 Å from it, and a host atom on another element's site. Nearest to the guest are 3 O at 1.35 to 1.39 Å."}, "B": {"r2SCAN_energy_eV": 0.03, "is": "B 0.6 Å from a site of O, with a displaced O atom 1.4 Å from it, and a host atom on another element's site. Nearest to the guest are 3 O at 1.36 to 1.39 Å."}, "C": {"r2SCAN_energy_eV": 0.13, "is": "B between the sites, with a displaced O atom 1.4 Å from it, and a host atom on another element's site. Nearest to the guest are 3 O at 1.35 to 1.40 Å."}, "D": {"r2SCAN_energy_eV": 0.23, "is": "B 0.7 Å from a site of Cu, with a displaced Cu atom 2.8 Å from it. Nearest to the guest are 3 O at 1.34 to 1.41 Å."}, "E": {"r2SCAN_energy_eV": 0.38, "is": "B 0.6 Å from a site of Cu, with a displaced Cu atom 2.6 Å from it. Nearest to the guest are 3 O at 1.34 to 1.46 Å."}, "F": {"r2SCAN_energy_eV": 0.4, "is": "B 0.7 Å from a site of O, with a displaced O atom 1.3 Å from it, and a host atom on another element's site. Nearest to the guest are 3 O at 1.34 to 1.42 Å."}, "G": {"r2SCAN_energy_eV": 0.52, "is": "B 0.8 Å from a site of O, with a displaced O atom 1.3 Å from it, and a host atom on another element's site. Nearest to the guest are 3 O at 1.34 to 1.43 Å."}, "H": {"r2SCAN_energy_eV": 1.46, "is": "B 1.0 Å from a site of O. Nearest to the guest are 4 O at 1.45 to 1.52 Å."}, "I": {"r2SCAN_energy_eV": 1.62, "is": "B 0.6 Å from a site of O, with a displaced O atom 1.4 Å from it, and a host atom on another element's site. Nearest to the guest are 3 O at 1.35 to 1.41 Å."}, "J": {"r2SCAN_energy_eV": 1.7, "is": "B between the sites, with a displaced O atom 1.3 Å from it. Nearest to the guest are 2 O at 1.32 Å and 1 Cu at 2.08 Å."}}, "hops": [{"hop": 1, "between": ["B", "A"], "largest_moves": "O by 1.6 Å, O by 1.1 Å and B by 0.5 Å", "r2SCAN_energies_along_it_eV": [0.03, 0.06, 0.02, 0.01, 0.02, 0.0]}, {"hop": 2, "between": ["B", "H"], "largest_moves": "O by 2.8 Å, O by 1.1 Å and B by 0.5 Å", "r2SCAN_energies_along_it_eV": [0.03, 0.05, 0.06, 1.08, 1.35, 1.44, 1.46, 1.72, 1.53, 1.46]}, {"hop": 3, "between": ["H", "I"], "largest_moves": "O by 0.8 Å and B by 0.7 Å", "r2SCAN_energies_along_it_eV": [1.46, 1.5, 1.92, 1.68, 1.62]}, {"hop": 4, "between": ["I", "F"], "largest_moves": "O by 2.1 Å", "r2SCAN_energies_along_it_eV": [1.62, 1.73, 1.88, 1.73, 1.69, 1.28, 0.72, 0.45, 0.41]}, {"hop": 5, "between": ["F", "C"], "largest_moves": "Cu by 1.1 Å and B by 0.5 Å", "r2SCAN_energies_along_it_eV": [0.4, 0.52, 0.26, 0.22, 0.15]}, {"hop": 6, "between": ["G", "C"], "largest_moves": "O by 1.4 Å and O by 1.2 Å", "r2SCAN_energies_along_it_eV": [0.52, 0.53, 0.56, 0.48, 0.41, 0.44, 0.21, 0.13]}, {"hop": 7, "between": ["J", "G"], "largest_moves": "O by 3.5 Å, B by 3.0 Å, O by 1.4 Å, Cu by 1.3 Å and O by 1.0 Å", "r2SCAN_energies_along_it_eV": [1.7, 1.83, 1.91, 2.02, 1.1, 0.9, 0.67, 0.57, 0.57, 0.52], "is_the_highest": true}], "a_sequence_of_hops_that_repeats": [1, 2, 3, 4, 5, 6, 7, 7, 6, 5, 4, 3, 2, 1], "at_the_highest_saddle": "Nearest to the guest are 2 O at 1.31 Å."}, "r2SCAN_as_relaxed_by_sites_in_the_supercell_eV": {"96": 1.98, "192": 2.02, "96, for the larger cell's form and saddle": 1.98}, "structures": {"about": "The cells are the host's r²SCAN ones. The atoms are those within 4.5 Å of the guest, in Å from it, as r²SCAN relaxed them. The saddle needn't lie beside the lowest form.", "space_group": "Pn-3m (224)", "conventional_cell_ang": [[4.246, 0.0, 0.0], [0.0, 4.246, 0.0], [0.0, 0.0, 4.246]], "supercell_ang": [[8.491, 8.491, 8.491], [-8.491, 8.491, -8.491], [-8.491, 8.491, 8.491]], "lowest_form": ["B 0.00 0.00 0.00", "O 0.95 0.15 0.95", "O -0.40 -1.24 -0.40", "O -0.60 1.10 -0.60", "Cu 1.23 -1.71 1.21", "Cu 0.70 1.93 -1.59", "Cu -1.59 1.94 0.71", "Cu -1.73 -1.30 -1.72", "Cu 0.65 1.56 2.77", "Cu 2.77 1.56 0.65", "Cu 2.91 -0.79 -1.34", "Cu -1.35 -0.79 2.91", "Cu 0.89 -3.07 -1.25", "Cu -1.27 -3.07 0.86", "O -2.34 -1.90 1.83", "O 1.85 -1.90 -2.34", "O 1.68 2.68 1.68", "Cu -3.44 -0.86 0.78", "Cu 0.80 -0.86 -3.43", "O -0.26 0.34 3.85", "Cu 0.64 3.77 0.64", "O 3.86 0.35 -0.26", "Cu -1.33 1.22 -3.45", "Cu -3.45 1.23 -1.34", "O -2.39 2.29 -2.40", "O -0.24 -4.16 -0.25", "Cu -1.49 3.64 -1.49", "O 2.01 2.63 -2.65", "O -2.65 2.64 2.01", "Cu 2.88 -1.49 2.86"], "highest_saddle": ["B 0.00 0.00 0.00", "O 1.17 -0.58 0.09", "O -0.45 1.21 -0.20", "Cu -1.92 -0.17 1.16", "Cu -0.10 -1.94 1.16", "O -0.74 -0.82 -2.04", "Cu 1.24 1.45 -1.43", "Cu 2.64 0.83 0.70", "Cu -1.85 -1.91 -1.09", "Cu 0.94 2.63 0.75", "Cu -0.12 -0.11 2.91", "O -3.07 1.06 0.07", "Cu -2.12 2.24 -1.12", "Cu 2.25 -2.13 -1.10", "O 1.12 -3.16 0.04", "Cu -1.81 0.18 -3.14", "Cu 0.25 -1.88 -3.14", "O -0.60 3.24 1.84", "Cu -1.77 -1.86 2.88", "O 3.34 -0.64 1.86", "Cu 2.33 0.20 -3.26", "O 3.31 -0.90 -2.13", "O 1.18 1.12 3.72", "Cu -1.73 2.25 2.90", "O -0.92 3.31 -2.17", "Cu 2.93 2.77 -0.70", "Cu 0.14 2.37 -3.37", "Cu 2.35 -1.78 2.92", "O -2.97 -3.03 -0.13", "Cu -4.13 0.14 -1.08", "Cu 0.19 -4.22 -1.10", "Cu 2.38 2.31 2.90"]}, "notes_on_the_results": {"doubts": ["The program warned of excitonic_instability at the lowest form or on the highest hop, so an electronic state may not be the lowest.", "The lowest form's or the saddle's largest moves, in the smaller cell and then in HSE06, add up to over 0.8 Å, so HSE06's value is less sure."]}, "warnings_in_any_run_including_those_set_aside": {"cutoff_below_recommended": "The cutoff of 420 eV is below the recommended 500 eV.", "lost_moment": "An atom or the cell lost its initial magnetic moment.", "neb_end_point": "The last end point has a residual force of 0.201 eV/Å, so the barrier from this end point is underestimated.", "barrier_in_doubt": "The path is highest at an end point, so it has no barrier, to the accuracy of force_tolerance.", "excitonic_instability": "At image 1: This calculation may have missed a lower-energy state that has a band gap or unpaired electrons.", "gap_may_close": "At the first end point and image 1: The band gap may be spurious or overestimated because this calculation uses exact exchange with too few k-points."}, "run_times": ["a first look at one charge, with several r²SCAN relaxations side by side, in our DFT code (97 atoms): 533 s on 16 vCPUs (AMD EPYC).", "a stretch of the search, which is many r²SCAN relaxations and elastic bands, in our DFT code, 17 runs (97 to 193 atoms): 3,730 to 6,769 s each on 16 vCPUs (AMD EPYC).", "r²SCAN single point, in our DFT code, 2 runs (97 atoms): 35 to 37 s each on 16 vCPUs (AMD EPYC).", "r²SCAN single point, at the higher cutoff and on the finer mesh, in our DFT code, 7 runs (193 atoms): 322 to 440 s each on 16 vCPUs (AMD EPYC).", "relaxations in r²SCAN and then in HSE06, in our DFT code, 3 runs (97 atoms): 210 to 333 s each on 16 vCPUs (AMD EPYC).", "elastic bands in r²SCAN and then in HSE06, with their ends' relaxations, in our DFT code, 4 runs (97 atoms): 952 to 1,862 s each on 16 vCPUs (AMD EPYC).", "HSE06 single point, in our DFT code (97 atoms): 164 s on 16 vCPUs (AMD EPYC).", "r²SCAN single points that test a closed shell against spin-polarised states, in our DFT code (193 atoms): 846 s on 16 vCPUs (AMD EPYC).", "r²SCAN and HSE06 single points that test a closed shell against spin-polarised states, in our DFT code, 2 runs (97 atoms): 816 to 868 s each on 16 vCPUs (AMD EPYC)."]}